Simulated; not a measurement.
{"formula": "NiSc7I12", "space_group": "R-3", "property": "relaxed structure and formation energy", "method": {"name": "r²SCAN+rVV10", "program": "our DFT code"}, "notes": ["A learned potential took the relaxation's first steps, and DFT finished it. No distortion of lower symmetry was looked for, except any that an order of spins or orbitals brings, so the crystal may be unstable against one.", "The values with spin–orbit coupling rest on a further run, with no atom moved and the spins started along c. All the others leave it out. In our tests on six compounds, our DFT code and VASP differed by 0.01 eV per atom on average in the coupling's effect on the formation energy.", "The hull is built from a list of measured and predicted phases of these elements, in the same method. Most of those were relaxed by a learned potential and then loosely by DFT, which in a few left the potential's cell as it was.", "In our tests the cohesive energies of 22 transition metals missed by 0.4 eV per atom on average, and a compound carries its elements' errors in proportion.", "A label such as Sc1 counts that element's sites, in the structure's order.", "Our list of phases has no other structure of this formula, so none was compared.", "Its gap is called direct or indirect in the zone of the magnetic cell, which is twice as large as the crystal's primitive cell and folds its bands.", "Without a U, the gap in r²SCAN+rVV10 of a compound with moments on an open d shell can be several times too narrow.", "r²SCAN+rVV10 can choose the wrong magnetic order, or give one to a crystal that really has none."], "caution": "Some of these results are doubtful; see the notes after them.", "values": {"formation_energy_eV_per_atom": -1.271, "energy_above_hull_meV_per_atom": 0, "cohesive_energy_eV_per_atom": 3.86, "band_gap_eV": 0.28, "gap_is_direct": false, "least_direct_gap_eV": 0.33, "density_g_per_cm3": 4.92, "volume_Å3_per_atom": 32.03, "magnetic_order": "antiferromagnetic", "kind_of_order_is_decided_in_this_method": false, "net_moment_μB_per_formula_unit": 0.0, "formation_energy_with_spin_orbit_eV_per_atom": -1.254, "band_gap_with_spin_orbit_eV": 0.28, "dimensions_of_bonding": 3, "is_polar": false, "nearest_neighbours_Å": {"Ni–Sc": 2.46, "Sc–I": 2.93}, "neighbours": {"Ni": "6 Sc at 2.46 Å [octahedron]", "Sc1": "6 I at 2.93 Å [ScI₆ octahedron]", "Sc2": "1 Ni at 2.46 Å, 5 I at 2.93 to 3.30 Å and 4 Sc (2 at 3.46 and 2 at 3.50 Å)", "I1": "3 Sc (1 at 2.93, 1 at 2.99 and 1 at 3.30 Å)", "I2": "3 Sc (1 at 2.93, 1 at 2.97 and 1 at 2.99 Å)"}, "lowest_mixture_of_other_formulas": [{"formula": "NiSc6I10", "space_group": "P-1", "share_of_atoms": 0.85, "formation_energy_eV_per_atom": -1.253, "structure_is_by_analogy": true}, {"formula": "Sc12I25", "space_group": "P-1", "share_of_atoms": 0.148, "formation_energy_eV_per_atom": -1.326, "structure_is_from": "the Materials Project"}, {"formula": "Sc", "share_of_atoms": 0.002}], "energy_above_that_mixture_meV_per_atom": -9}, "structure": {"cell": {"a": 14.834, "c": 10.084}, "sites": [["Ni", "3a", 0, 0, 0], ["Sc", "3b", 0, 0, 0.5], ["Sc", "18f", 0.0432, 0.1525, 0.8606], ["I", "18f", 0.0225, 0.5865, 0.6621], ["I", "18f", 0.0527, 0.1822, 0.3344]], "relaxed_in": "r²SCAN+rVV10", "before_relaxation": {"source": "a calculated one from the Materials Cloud three-dimensional crystals database, as copied in the data set Massive Atomic Diversity", "space_group": "R-3", "cell": {"a": 14.656, "c": 9.94}, "sites": [["Ni", "3a", 0, 0, 0], ["Sc", "3b", 0, 0, 0.5], ["Sc", "18f", 0.0437, 0.1538, 0.8594], ["I", "18f", 0.0207, 0.5859, 0.6616], ["I", "18f", 0.0524, 0.1823, 0.3364]]}}, "notes_on_the_results": {"notes": ["Through its 6 I, Sc1 shares edges with 6 Sc. Through its 5 I, Sc2 shares edges with 2 Sc, and corners with 6 Sc (Sc–I–Sc 72 to 172°). That count leaves out Ni.", "The formation energy is relative to ferromagnetic fcc Ni, hcp Sc (ferromagnetic in r²SCAN+rVV10, unlike the real metal; the moments lower that metal by about 40 meV per Sc atom) and solid I₂.", "The relaxed crystal is itself among the listed phases, one built by analogy with a form of CoSc₇I₁₂.", "The magnetic order is undecided, since the lowest states are too close to rank with confidence. The spins lie 9.2 Å or more apart and hardly couple, so they would be paramagnetic at all but the lowest temperatures.", "Spin–orbit coupling changes the gap by at most a third, and on average narrows the direct gaps by under a third of the least one, so the bands are taken not to be inverted by it. Its band edges weren't searched for again with spin–orbit coupling, so its gap with that may be too wide."], "on_the_method": {"known_error": "On compounds with a large volume per atom in our tests, it missed measured formation enthalpies by 0.06 eV per atom and volumes by 1.7% on average. Its competing phases and elements may have used any of our builds. Put on one zero, their energies agreed within 0.13 meV per atom in nine of ten, but about one magnetic run in fifty ended in another state."}}, "run_times": {"relaxation_and_ground_state": ["Our DFT code, r²SCAN+rVV10 single point, 2 runs (20 atoms, spin-polarised): 22 s (32 k-points, light settings) and 32 s (3×3×3 k-mesh) on 4 vCPUs (AMD EPYC 9R45).", "Our DFT code, r²SCAN+rVV10 single point, 4 runs (spin-polarised): from 11 s (20 atoms, 4×4×4 k-mesh) to 74 s (40 atoms, 32 k-points) on 16 vCPUs (AMD EPYC), summing to 2.5 min.", "Our DFT code, r²SCAN+rVV10 single point (40 atoms, 16 k-points, spin-polarised, light settings): 4 s on one H100 GPU.", "Our DFT code, r²SCAN+rVV10 relaxation (20 atoms, 28 k-points, spin-polarised, 5 steps): 4 s on one H100 GPU.", "Our DFT code, r²SCAN+rVV10 single point (20 atoms, 28 k-points, light settings): 20 s on 4 vCPUs (AMD EPYC).", "Our DFT code, r²SCAN+rVV10 single point, 6 runs (spin-polarised, light settings): from 14 s (20 atoms, 28 k-points) to 89 s (40 atoms, 32 k-points) on 16 vCPUs (AMD EPYC), summing to 3.9 min.", "Our DFT code, r²SCAN+rVV10 single point with band energies, 4 runs (40 atoms, spin-polarised): from 47 s (12 k-points, bands at 12 k-points) to 4.6 min (32 k-points, bands at 88 k-points) on 16 vCPUs (AMD EPYC), summing to 11 min.", "Our DFT code, r²SCAN+rVV10+SOC single point with band energies (40 atoms, 12 k-points, bands at 12 k-points): 77 min on 16 vCPUs (AMD EPYC).", "Together these used 25 vCPU-hours and 8 s of an H100."]}}